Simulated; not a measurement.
{"formula": "FeGa3", "space_group": "P4_2/mnm", "property": "relaxed structure and ground state", "method": {"name": "LAK", "program": "VASP 6.6.1", "in_general": "The crystal is relaxed with density functional theory in VASP, a plane-wave PAW code, using LAK, a meta-GGA functional, with spin. DFT starts from a learned potential's guess (PET-MAD or PET-OMat) where that lies near the starting structure, and from the starting structure too where the guess goes far. A few collinear magnetic orders are tried wherever a moment survives, and the relaxation keeps the starting symmetry unless such an order lowers it. All this is at 0 K, for perfectly ordered crystals, without zero-point energy, spin–orbit coupling, a Hubbard U or long-range dispersion forces. VASP gives the energies, forces and stresses, and our own optimiser moves the atoms and the cell, with the stress corrected for the finite cutoff."}, "values": {"volume_Å3_per_atom": 16.16, "density_g_per_cm3": 6.81, "formation_energy_eV_per_atom": 0.055, "band_gap_eV": 0.81, "least_direct_gap_eV": 1.07, "magnetic_order": "none"}, "structure": {"cell": {"a": 6.267, "c": 6.585}, "sites": [["Fe", "4f", 0.1572, 0.1572, 0], ["Ga", "4c", 0, 0.5, 0], ["Ga", "8j", 0.3446, 0.3446, 0.2645]], "relaxed_in": "LAK", "starting_structure": "a measured one from the Crystallography Open Database", "before_relaxation": {"space_group": "P4_2/mnm", "cell": {"a": 6.263, "c": 6.555}, "sites": [["Fe", "4f", 0.1563, 0.1563, 0], ["Ga", "4c", 0, 0.5, 0], ["Ga", "8j", 0.3444, 0.3444, 0.262]]}}, "measured": ["Measured at an unlisted temperature: a = 6.263 Å and c = 6.555 Å (Häussermann et al., Journal of Solid State Chemistry 165, 94, 2002; COD 1534868). The relaxed volume is 0.6% larger. In the measured cell, the relaxed fractional coordinates put every atom within 0.02 Å of its measured place."], "notes_on_the_results": {"notes": ["Relaxed FeGa₃: space group P4_2/mnm, 16 atoms in the primitive cell, 16.16 Å³ per atom, 6.81 g/cm³", "Neighbours: Fe has 8 Ga (2 at 2.36, 2 at 2.41 and 4 at 2.50 Å) and 1 Fe at 2.79 Å. Ga1 has 2 Fe at 2.36 Å (180° apart) and 8 Ga (4 at 2.83 and 4 at 2.94 Å). Ga2 has 3 Fe (1 at 2.41 and 2 at 2.50 Å) and 6 Ga at 2.75 to 3.10 Å.", "Formation energy: 0.055 eV per atom, from ferromagnetic bcc Fe (space group Im-3m) and α-Ga (space group Cmce).", "Magnetism: no moments survive from a start with parallel spins. The first, coarse run had moments, which died in the relaxation.", "Band gap (LAK): 0.81 eV, indirect, from A to a point near k = (0, 0, 0.39). The least direct gap is 1.07 eV, at a point near k = (0.25, 0.25, 0.25). Here k is in the reciprocal axes of the conventional cell."]}, "run_times": {"this_calculation": ["VASP, LAK single point, 2 runs (16 atoms): 7.9 min (3×3×3 k-mesh, spin-polarised, light settings) and 21 min (5×5×5 k-mesh) on 4 vCPUs (AMD EPYC).", "VASP, LAK single point (16 atoms, 128 k-points): 6.7 min on 16 vCPUs (AMD EPYC).", "The learned potential PET-OMat, finite-difference Hessian to precondition DFT's relaxation, 2 runs (16 atoms): 8 to 10 s each on 4 vCPUs (AMD EPYC).", "VASP, LAK relaxation, 2 runs (16 atoms, 5×5×5 k-mesh, spin-polarised): 64 min (9 steps) and 76 min (6 steps) on 16 vCPUs.", "VASP, LAK single point with band energies (16 atoms, 5×5×5 k-mesh, bands at 99 k-points): 16 min on 16 vCPUs (Intel Xeon).", "Together these used 45 vCPU-hours."]}}